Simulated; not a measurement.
{"formula": "Sr2Bi2O2S3", "space_group": "C2/m", "property": "Seebeck coefficient against doping and temperature", "of": {"carriers": "electrons"}, "method": {"name": "Boltzmann equation at a constant relaxation time, on HSE06's bands with spin–orbit coupling, as our own script fitted them to its levels and r²SCAN's", "program": "The DFT code and BoltzTraP2 26.3.1", "known_error": "In our only tests with gaps over 1 eV in r²SCAN, on three oxides and TiCoSb, whose gaps reach 2.2 eV, it fell short of all 14 measured coefficients, typically by a third."}, "notes": ["BoltzTraP2 interpolated the bands from 433 k-points that symmetry leaves distinct, and misses further points near the edges by about 1 meV.", "Each mass is that of one parabolic band with as many electrons and the same conductivity or Seebeck coefficient.", "While one sign of carrier conducts, the coefficient depends on how the relaxation time changes with energy, and not on its length. The second set of values has scattering in proportion to the density of states, which in doped crystals missed measurements by more, nearly always falling short, and sometimes had the wrong sign.", "The highest power factor is sought among the dopings of 10¹⁷ to 10²¹ per cm³ that give the coefficient the carriers' own sign, and leave the Fermi level within 0.5 eV of the gap.", "Doping only moves the Fermi level in the static crystal's bands, which is crude at 10²¹ per cm³. Phonon drag and polarons are left out, and whether the crystal can be so doped or so heated isn't calculated.", "The remaining notes are on the crystal's structure and ground state.", "Without spin–orbit coupling, the gap in r²SCAN of a compound of Pb, Bi or Po can be far wider than the real one, as it is in PbTe and Bi₂Te₃.", "With spin–orbit coupling a gap in r²SCAN is usually too narrow, so it needn't be nearer the real one than the gap without."], "caution": "Some of these results are doubtful; see the notes after them.", "structure": {"cell": {"a": 13.143, "b": 3.981, "c": 9.514, "beta": 124.19}, "sites": [["Sr", "4i", 0.0981, 0, 0.3913], ["Bi", "4i", 0.3079, 0, 0.8642], ["O", "4i", 0.313, 0, 0.6509], ["S", "2a", 0, 0, 0], ["S", "4i", 0.3705, 0, 0.2865]], "relaxed_in": "r²SCAN", "starting_structure": "a calculated one, made by putting other elements into a structure from the Materials Project or the Crystallography Open Database and relaxing it with the learned potential PET-OMat"}, "values": {"net_doping_per_cm3": [1e+18, 1e+19, 1e+20, 1e+21], "seebeck_coefficient_microvolt_per_K": {"300 K": [-527, -332, -163, -32], "600 K": [-629, -431, -239, -63], "900 K": [-673, -475, -278, -92]}, "seebeck_coefficient_with_scattering_by_density_of_states_microvolt_per_K": {"300 K": [-442, -249, -90, -53], "600 K": [-564, -368, -189, -68], "900 K": [-632, -434, -244, -76]}, "seebeck_coefficient_by_axis_microvolt_per_K": {"best conducting": {"300 K": [-534, -339, -170, -34], "600 K": [-637, -439, -247, -64], "900 K": [-677, -479, -282, -89]}, "second": {"300 K": [-496, -300, -123, 80], "600 K": [-568, -370, -174, -44], "900 K": [-626, -428, -235, -162]}, "third": {"300 K": [-476, -280, -102, 25], "600 K": [-558, -360, -167, -34], "900 K": [-617, -419, -227, -119]}}, "conductivity_over_relaxation_time_1e18_per_ohm_m_s": {"300 K": [0.049, 0.49, 4.6, 33], "600 K": [0.042, 0.42, 4.0, 32], "900 K": [0.037, 0.37, 3.6, 30]}, "conductivity_over_relaxation_time_by_axis_1e18_per_ohm_m_s": {"best conducting": {"300 K": [0.12, 1.2, 12, 97], "600 K": [0.11, 1.1, 11, 92], "900 K": [0.1, 1.0, 10, 85]}, "second": {"300 K": [0.021, 0.2, 1.7, 2.2], "600 K": [0.012, 0.12, 1.0, 2.6], "900 K": [0.0082, 0.081, 0.73, 3.9]}, "third": {"300 K": [0.0036, 0.035, 0.25, 0.41], "600 K": [0.0018, 0.018, 0.15, 0.43], "900 K": [0.0012, 0.012, 0.1, 0.52]}}, "undoped_seebeck_coefficient_microvolt_per_K": {"900 K": 130}, "undoped_seebeck_coefficient_with_scattering_by_density_of_states_microvolt_per_K": {"900 K": 500}, "undoped_seebeck_coefficient_by_axis_microvolt_per_K": {"best conducting": {"900 K": -414}, "second": {"900 K": 888}, "third": {"900 K": 936}}, "undoped_conductivity_over_relaxation_time_1e18_per_ohm_m_s": {"900 K": 0.00038}, "undoped_conductivity_over_relaxation_time_by_axis_1e18_per_ohm_m_s": {"best conducting": {"900 K": 0.00066}, "second": {"900 K": 0.0004}, "third": {"900 K": 7.5e-05}}, "undoped_carriers_of_each_sign_per_cm3": {"900 K": 4400000000000000.0}, "fermi_level_above_the_conduction_band_bottom_eV": {"300 K": [-0.09, -0.03, 0.05, 0.22], "600 K": [-0.24, -0.12, 0.01, 0.22], "900 K": [-0.42, -0.24, -0.06, 0.21]}, "conductivity_mass_in_electron_masses": {"300 K": [0.57, 0.58, 0.61, 0.85], "600 K": [0.67, 0.68, 0.7, 0.89], "900 K": [0.76, 0.76, 0.78, 0.94]}, "seebeck_mass_in_electron_masses": {"300 K": [1.3, 1.3, 1.5, 1.1], "600 K": [1.4, 1.4, 1.4, 1.1], "900 K": [1.3, 1.3, 1.3, 1.1]}, "highest_power_factor_over_relaxation_time_1e10_W_per_m_K2_s": {"300 K": 13, "600 K": 27, "900 K": 36}, "doping_at_that_power_factor_per_cm3": {"300 K": 2e+20, "600 K": 3e+20, "900 K": 3e+20}, "seebeck_coefficient_at_that_power_factor_microvolt_per_K": {"300 K": -121, "600 K": -167, "900 K": -177}, "gap_of_these_bands_eV": 1.61}, "ground_state": {"method": "r²SCAN", "program": "dft", "energy_above_hull_meV_per_atom": 0, "magnetic_order": "none"}, "notes_on_the_results": {"notes": ["The bands are r²SCAN's, corrected by a fit to HSE06's own levels at 53 k-points. Near the edges the fit misses a point that is left out of it by about 1 meV, on average.", "The bands have a gap of 1.61 eV, against a gap of 1.32 eV in r²SCAN with spin–orbit coupling.", "Within 0.3 eV of their bottom, the conduction bands have minima at Γ (one valley).", "The undoped values hang on the gap, and the coefficient above all on the assumption that electrons and holes have the same relaxation time. At 900 K they hold only for a perfect crystal, since a real one's defects can outnumber so few carriers. At 900 K the coefficient can be tens of μV/K off, since the sums count no state over 18 kT from the Fermi level. At 300 and 600 K the gap is too wide for the sums to give them.", "The values without an axis are for grains of all orientations side by side. In so low a symmetry the axes are the conductivity's principal ones, which are found anew at each doping and temperature. It can conduct under 5% as well along the second and along the third as it does at best, so the coefficient there is of little use."]}, "run_times": {"this_property": ["r²SCAN+SOC single point with band energies, 7 runs (9 atoms, 48 k-points): from 10 s (bands at 7 k-points) to 32 s (bands at 117 k-points) on 16 vCPUs (AMD EPYC), summing to 2.3 min.", "Gaussian-process model of a hybrid's correction to the bands, 3 runs: 1 s each on 4 vCPUs (Intel Xeon), summing to 3 s.", "HSE06+SOC single point with band energies, 2 runs (9 atoms, 24 k-points, light settings): 73 s (bands at 18 k-points) and 1.7 min (bands at 23 k-points) on 16 vCPUs (AMD EPYC).", "BoltzTraP2, band interpolation and Boltzmann transport (9 atoms, 4 bands, 433 irreducible k-points): 4 s on 4 vCPUs (Intel Xeon).", "BoltzTraP2, band interpolation and search for valleys (9 atoms, 4 bands, 433 irreducible k-points): 3 s on 4 vCPUs (Intel Xeon).", "Together these used 84 vCPU-minutes."]}}